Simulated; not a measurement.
{"formula": "NiNb2O6", "space_group": "Pbcn", "property": "vacancy", "of": {"defect": "Ni vacancy", "charge": 0}, "method": {"name": "r²SCAN+U (U = 2.4 eV on Ni) supercell, relaxed in a fixed cell", "program": "dft"}, "notes": ["It is in a ferromagnetic supercell of 144 atoms that repeats every 11.4 Å.", "With a U, the energy of elemental Ni has a shift that is fitted to measured formation enthalpies.", "In the compound the chemical potential of Ni is at most its element's, and wherever it is lower, the vacancy costs less by as much.", "Only the neutral defect was calculated, though in a crystal with a gap a charged one may cost less.", "The remaining notes are on the crystal's structure and ground state.", "In our tests on oxides of divalent Mn or Ni, the gap in r²SCAN with a U was mostly too narrow, by up to 1.8 eV.", "r²SCAN+U can choose the wrong magnetic order, or give one to a crystal that really has none."], "caution": "The crystal's structure or ground state is in some doubt; see the notes after the results.", "structure": {"cell": {"a": 14.085, "b": 5.701, "c": 5.021}, "sites": [["Ni", "4c", 0, 0.1546, 0.25], ["Nb", "8d", 0.1589, 0.3173, 0.7456], ["O", "8d", 0.0787, 0.1155, 0.9109], ["O", "8d", 0.0945, 0.3929, 0.4214], ["O", "8d", 0.2442, 0.3763, 0.0751]], "relaxed_in": "r²SCAN+U (U = 2.4 eV on Ni)", "starting_structure": "a measured one from the Crystallography Open Database"}, "values": {"formation_energy_with_its_atom_put_in_its_element_eV": 5.55, "element_as": "Ni's fitted energy", "change_of_net_moment_muB": -4.0}, "ground_state": {"method": "r²SCAN+U", "program": "dft", "energy_above_hull_meV_per_atom": 0, "magnetic_order": "ferromagnetic", "kind_of_order_is_decided_in_this_method": false}, "notes_on_the_results": {"notes": ["Relaxing moves the nearest atoms: 6 O by 0.15 Å outwards on average.", "The crystal's gap in r²SCAN+U is 3.16 eV, and the vacancy leaves 2.0 empty states in it, about 0.6 eV above the valence band, and 2.0 empty states in it, about 2.4 eV above the valence band, and 1.0 empty states in it, about 2.8 eV above the valence band. Further empty levels lie down to about 0.3 eV under the conduction band.", "If Ni's charge in the crystal is +2, as was assumed, its vacancy leaves two holes. A U can hold them on single atoms, so relaxations were started with them on chosen atoms, and with none chosen. In the lowest, they go partly to 2 Ni at 3.1 Å from the empty site. The moment within those atoms' spheres is 1.1 μB, against 1.7 in the crystal. Every start ended in that state. No start put a lone hole on a single anion. Other placements may be lower.", "A learned potential (PET-OMat) gave DFT its first guess, and found no other low minimum by pushing the atoms around this vacancy. Two further starting structures for DFT had a new bond between two of the vacancy's anions. Those gave no clearly lower form. Also relaxed: the same site from a starting structure with bonded anions, 0.20 eV higher (its largest move is O's 0.71 Å and its shortest new contact is O–O at 1.43 Å); the same site from a starting structure with bonded anions, 2.23 eV higher (its largest move is O's 1.27 Å, its shortest new contact is O–O at 1.40 Å and its highest filled level lies about 1.0 eV above the valence band).", "The remaining notes are on the crystal's structure and ground state.", "The magnetic order is undecided, since the lowest states are too close to rank with confidence.", "The gap depends on the order: in r²SCAN+U and on the same k-points, another state, with opposed spins and no net moment, has a gap that is 0.15 eV wider."]}, "run_times": {"this_property": ["Choice of a supercell: 2 s on 16 vCPUs (AMD EPYC).", "The learned potential PET-OMat, relaxations of a supercell with a vacancy (143 atoms, 1 defect position): 2.8 min on 16 vCPUs (AMD EPYC).", "r²SCAN+U relaxation in a fixed cell, 11 runs (4 k-points, spin-polarised): from 2.1 min (144 atoms, 6 steps) to 8.9 min (143 atoms, 13 steps) on 16 vCPUs (AMD EPYC), summing to 53 min.", "r²SCAN+U single point (36 atoms, 16 k-points, spin-polarised): 32 s on 4 vCPUs (AMD EPYC).", "r²SCAN+U single point, 2 runs (spin-polarised): 30 s (36 atoms, 64 k-points) and 3.8 min (143 atoms, 16 k-points) on 16 vCPUs (AMD EPYC).", "Together these used 16 vCPU-hours.", "Its runs, timed or not, include those on the perfect crystal, but not any shared ones behind its element's energy."]}}